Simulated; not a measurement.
{"formula": "InCr3Te3", "space_group": "P6_3/m", "property": "magnetocrystalline anisotropy and orbital moments", "method": {"name": "r²SCAN with spin–orbit coupling, in the projected form, by second variation, without the spins' canting", "program": "dft", "known_error": "Our tests hardly cover such a crystal, and so don't give its error. r²SCAN has no unique form for spins that can tilt. On 60 random magnets with small cells, in the DFT code but with older PAW data and coarser k-meshes, the spin–orbit part in its multicollinear form, which we trust less, differed from the projected form's by a median of 21%, and had the other sign for 6."}, "notes": ["These values belong to the calculated collinear order, which may well not be the real one, and another order would have others.", "In the calculated order, spins are opposed in all of the Cr–Cr pairs at 2.95 Å and in none at 3.04 Å. The real crystal's pattern can be another.", "None of the insulators with first-row d³ or high-spin d⁵ ions that we set against measurement had a measured anisotropy over 0.3 meV per magnetic atom. Where the calculated one was larger, PBE and r²SCAN have differed by as much as a factor of two or three.", "The anisotropy is for 0 K, and includes the dipolar energy. We haven't tested the orbital moments against measurements.", "The remaining notes are on the crystal's structure and ground state.", "r²SCAN can choose the wrong magnetic order, or give one to a crystal that really has none.", "r²SCAN puts the magnetic metals Cr, Fe and Co too low in energy beside many of their compounds, so this crystal's energy above the hull may be too high."], "caution": "Some of these results are doubtful; see the notes after them.", "values": {"anisotropy_constant_MJ_per_m3": -1.87, "anisotropy_energy_meV_per_magnetic_atom": -0.71, "easy_plane_at_right_angles_to": "c", "direction_is_clear_of_the_known_error": null, "orbital_moments_μB": {"spins along c": {"Cr": 0.018, "Te": 0.012}, "spins along a": {"Cr": 0.018, "Te": -0.002}}}, "structure": {"cell": {"a": 9.438, "c": 4.727}, "sites": [["In", "2c", "1/3", "2/3", 0.25], ["Cr", "6h", 0.0385, 0.2025, 0.25], ["Te", "6h", 0.3656, 0.2964, 0.25]], "relaxed_in": "r²SCAN", "starting_structure": "a guess, made by putting other elements into another crystal's structure, and relaxing or resizing it with learned potentials"}, "ground_state": {"method": "r²SCAN", "program": "dft", "energy_above_hull_meV_per_atom": 104, "magnetic_order": "antiferromagnetic"}, "notes_on_the_results": {"notes": ["These values may be far off, even in sign, since it is an insulator whose Cr has 4 of one spin's d orbitals, and none of the other's, over 80% full.", "Spin–orbit coupling is added to the collinear state by second variation. In r²SCAN the spin moments within atomic spheres are Cr ±3.46 μB. Without spin–orbit coupling, and on a rough k-mesh, the gap is about 0.5 eV.", "The spins come out lying in the plane at right angles to c. Along c they cost 0.71 meV per magnetic atom more, so K = −1.87 MJ/m³, to within about 0.09 from the k-points and their smearing.", "In meV per magnetic atom, the energy along a less that along c is made of −0.61 from spin–orbit coupling in second variation and −0.09 from the dipolar fields between the atoms (without a sample's shape). Half the change in each element's spin–orbit energy is In +0.01, Cr −0.10, Te −0.56. That splits what two elements cause together equally between them, and would add up to the first part if second order were exact.", "Orbital moments are means over a site's atoms, projected on orthogonalised (Löwdin) atomic orbitals, in second variation, and positive where parallel to the atom's spin.", "The dipolar part is summed over the spin density of the run without spin–orbit coupling. It leaves out each atom's field on itself, taking an atom to be all the points that lie nearest to it. With touching spheres as the atoms, it would be −0.10 meV per magnetic atom, in place of −0.09.", "In its projected form, r²SCAN sees the spin density only along the direction that is being tested, so a tilt of the spins away from that direction has no exchange field. Symmetry lets the spins cant when they lie along some of these directions. The projected form leaves out the energy of that canting, which can exceed the whole anisotropy, and reverse its sign. Second variation in the multicollinear form, which includes canting but can also give an ion a false anisotropy, above all one of spin ½, would make the whole energy along a less that along c −0.59 meV per magnetic atom, in place of −0.71.", "The finest k-mesh has 432 points, with a smearing of 0.05 eV. The directions are compared by their free energies at that smearing. The PAW data and the cutoff, of 528 eV, are the defaults of the DFT code.", "The remaining notes are on the crystal's structure and ground state.", "The crystal's relaxation moved far from the starting structure.", "Without a U, the gap in r²SCAN of a compound with moments on an open d shell can be several times too narrow."]}, "run_times": {"this_property": ["r²SCAN single point (14 atoms, 54 k-points, spin-polarised): 77 s on 4 vCPUs (Intel Xeon).", "NumPy and SciPy, dipolar sum over the spin density: 30 s on 4 vCPUs (Intel Xeon).", "r²SCAN single point with force-theorem magnetic anisotropy, continued from the converged state, 2 runs (14 atoms, 54 k-points, 432-point k-mesh for the non-self-consistent bands, spin-polarised): 10 to 13 min each on 4 vCPUs (Intel Xeon).", "Together these used 1.7 vCPU-hours."]}}